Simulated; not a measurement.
{"material": "amorphous As₁₅Se₈₅", "nominal_atomic_percent": {"As": 15.0, "Se": 85.0}, "how_its_cells_were_made": "A learned potential (a NEP) cooled 6 melts of about 100 atoms (starting temperature 1200 K) at 0.7 K/ps, under 0.3 GPa, and another, PET-MAD, annealed them. VASP, in r²SCAN+rVV10 without spin, then relaxed each glass's atoms and volume at 0 K. The melts were cooled under a load, which was chosen to bring six trial glasses near their measured densities. So fast a quench leaves more disorder than a real glass has, and the composition may really crystallise or unmix.", "cell": "Number 6 of 6. One cell's values scatter about the glass's.", "atoms_in_the_cell": {"As": 14, "Se": 83}, "structure": {"method": "A learned potential's quench, last relaxed in r²SCAN+rVV10 by our DFT code.", "cubic_cell_side_angstrom": 14.431, "positions_angstrom": {"As": [[5.88, 8.17, 7.07], [5.05, 3.48, 1.39], [8.23, 9.0, 0.02], [9.92, 8.96, 11.47], [7.1, 12.84, 4.45], [7.64, 13.39, 12.08], [5.87, 1.33, 4.1], [13.71, 11.35, 0.24], [13.37, 3.46, 8.91], [1.81, 2.03, 2.9], [2.54, 2.26, 10.76], [2.72, 10.3, 4.16], [9.74, 1.2, 1.92], [10.23, 3.35, 13.45]], "Se": [[3.03, 8.14, 11.94], [8.71, 2.42, 11.82], [12.94, 5.6, 0.81], [2.37, 8.7, 7.49], [10.15, 4.38, 6.86], [10.48, 6.65, 11.82], [11.97, 3.53, 11.75], [4.87, 10.21, 3.09], [8.38, 13.66, 1.39], [3.93, 7.21, 8.42], [9.18, 3.55, 8.85], [3.16, 0.69, 13.9], [4.23, 6.22, 12.5], [4.39, 2.34, 5.77], [11.58, 0.09, 3.06], [7.36, 8.74, 8.68], [10.87, 1.18, 14.22], [4.52, 9.53, 10.7], [3.17, 3.62, 4.23], [0.74, 12.88, 1.5], [8.89, 13.46, 8.87], [7.77, 0.56, 5.34], [4.44, 11.5, 11.98], [10.97, 10.01, 5.15], [11.68, 5.41, 8.41], [12.44, 8.79, 8.21], [11.5, 12.26, 11.79], [5.38, 6.8, 0.06], [6.09, 0.43, 10.83], [0.18, 3.53, 6.93], [0.47, 1.31, 11.72], [6.38, 5.86, 6.26], [2.08, 4.87, 7.9], [2.38, 8.39, 1.39], [3.63, 13.26, 4.77], [7.71, 8.27, 12.17], [0.85, 5.51, 0.87], [14.17, 2.79, 3.83], [7.19, 1.74, 13.5], [14.42, 13.25, 4.71], [3.84, 6.51, 1.81], [13.46, 8.29, 3.27], [9.0, 12.2, 3.11], [12.41, 6.2, 3.04], [4.92, 1.05, 1.04], [1.7, 3.3, 0.76], [13.95, 2.99, 13.02], [6.3, 11.85, 13.38], [11.9, 1.63, 8.55], [7.83, 5.36, 9.51], [12.85, 13.21, 13.5], [5.91, 4.82, 8.31], [13.28, 6.83, 7.32], [10.3, 9.96, 13.68], [1.32, 11.96, 11.51], [12.62, 13.0, 9.87], [6.39, 3.99, 13.86], [7.86, 6.59, 2.72], [2.19, 1.19, 8.63], [5.52, 13.84, 8.79], [12.81, 1.94, 2.11], [1.83, 0.17, 5.45], [2.72, 12.94, 0.25], [2.93, 7.94, 5.22], [3.93, 10.03, 0.91], [11.76, 9.91, 2.93], [12.83, 6.58, 11.2], [7.4, 11.34, 6.31], [7.81, 8.39, 4.23], [1.83, 4.55, 10.19], [3.47, 11.34, 6.18], [11.74, 0.99, 6.28], [6.85, 3.23, 3.0], [9.77, 8.05, 5.52], [13.32, 8.74, 10.48], [0.71, 10.29, 13.05], [9.5, 12.03, 7.14], [12.92, 13.34, 6.47], [9.41, 7.18, 1.06], [0.04, 11.54, 9.59], [8.09, 11.79, 10.39], [1.37, 6.55, 4.36], [3.22, 13.55, 9.12]]}}, "density": {"method": "The volume that VASP's r²SCAN+rVV10 gave after the learned potential's quench.", "known_error": "It was about 4% under the measured density in 32 chalcogenide glasses and films.", "g_per_cm3": 4.2}, "thermal_conductivity": {"method": "Calculated by the harmonic theory of Allen and Feldman, in r²SCAN+rVV10 without spin, by our plane-wave PAW DFT code. That relaxed the cell's atoms again at its volume, to 0.003 eV/Å, and found its force constants by perturbation theory, at 300 eV and Γ. They were interpolated to 4×4×4 wavevectors, with the long-ranged forces of the Born charges. A mode's diffusivity sums its couplings to the others by the heat flux, and we gave that sum's delta function a Gaussian's standard deviation of 0.37 meV, which is four spacings of the lower half of the modes. The modes have Bose–Einstein statistics, and the structure is frozen at every temperature. Anharmonicity, the long free paths of sound waves, any electrons' heat and a film's interfaces are left out.", "known_error": "It usually reads low, and it failed its check on changes. For about 35 chalcogenide glasses and films at room temperature, it gave a median of about 0.75 of the measured value, and 0.6 to 1.15 for eight in ten. Most bulk selenides read about 0.7, as did Ge₂Sb₂Te₅, the best-measured film, while one laboratory's films and two Te-rich glasses mostly read high. It followed the changes among bulk Ge–Ga–Se glasses, but among like tellurides it did worse than assuming none. Other temperatures are unchecked, and many such glasses soften or crystallise below 600 K.", "at_300_k_w_per_m_k": 0.126, "along_x_y_and_z_at_300_k_w_per_m_k": [0.142, 0.124, 0.113], "by_temperature_w_per_m_k": {"100 K": 0.116, "150 K": 0.122, "200 K": 0.124, "250 K": 0.126, "300 K": 0.126, "400 K": 0.127, "500 K": 0.127, "600 K": 0.128}}, "dielectric_response": {"method": "Perturbation theory in r²SCAN+rVV10 by our DFT code, on one shifted k-point, with the ions' part from the harmonic modes at Γ. One soft mode can dominate that part in a cell.", "known_error": "These weren't checked against measurements, and defect levels in a quenched cell's gap can inflate them. In 99 chalcogenide cells the electronic constant was a median 6% above that of a method in VASP, and the static one 9%.", "electronic_dielectric_constant": 7.71, "static_dielectric_constant": 10.9, "mean_born_charges_e": {"As": 1.55, "Se": -0.26}}, "run_times": ["r²SCAN+rVV10 relaxation, perturbation theory with a field and Allen–Feldman sums in our DFT code (97 atoms): 1,042 s on 16 vCPUs (AMD EPYC)."]}